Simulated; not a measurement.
{"formula": "La8Rh3Pt2", "space_group": "C2/m", "property": "orbital make-up of the electronic states", "method": {"name": "r²SCAN, with Löwdin's projections of the states", "program": "our DFT code", "known_error": "In our tests on 61 crystals, our DFT code and VASP agreed within 0.05 eV on a centre and 1 point on a share nine times in ten, but another choice of orbitals often changes a share by 10 to 60% of itself, and typically moves a centre by 0.1 eV, or by 0.3 for an early metal's d and 0.7 for a metal's p."}, "notes": ["Our DFT code projects the states on free atoms' orbitals, made orthogonal by Löwdin's method, and our own script averages over energy, so counts and shares are approximate.", "A shell's centre is the mean energy of the middle 80% of its filled states, over all its element's atoms, and its marks are the means around their 10% and 90% points. Its count includes its share of the bonds, so a formally empty shell has one too.", "Energies are from the Fermi level, and states are counted down to −12 eV, or −17 for La 5d. A shell may have gaps between its marks, so its centre is a mean and needn't be a level. Weight in a distant band can pull a mark far out, and the centre too.", "Densities of states are of both spins, and are converged to about 5%, except beside narrow peaks and in dips. Those at the Fermi level are averaged over about 0.1 eV, so beside a steep edge they take in its tail.", "The rest of the states lies in shells that aren't named, such as most elements' outer s, or in no orbital, as between the atoms. Most metals' empty p shells aren't projected on, so their neighbours' counts and shares take in part of that weight.", "The d shell of La is wide enough to take in part of the neighbours' states, so its weight in the filled states and at the Fermi level can be too high.", "The f shell of La is empty in the free atom, so its count is mixed in from other states, and its weight in the filled states and at the Fermi level depends much on the projection.", "These states are calculated without spin–orbit coupling, which would split Pt 5d."], "values": {"filled_shells": {"La 5d": {"electrons_per_atom": 2.0, "centre_eV": -1.99, "lower_mark_eV": -3.8, "upper_mark_eV": -0.2}, "La 4f": {"electrons_per_atom": 0.2, "centre_eV": -2.38, "lower_mark_eV": -3.6, "upper_mark_eV": -0.3}, "Rh 4d": {"electrons_per_atom": 8.3, "centre_eV": -2.76, "lower_mark_eV": -3.4, "upper_mark_eV": -2.3}, "Pt 5d": {"electrons_per_atom": 8.9, "centre_eV": -3.5, "lower_mark_eV": -3.8, "upper_mark_eV": -2.9}}, "states_at_the_fermi_level_per_eV_per_atom": 0.78, "mean_states_per_eV_per_atom_in_ranges_from_the_fermi_level": {"−1.5 to 0 eV": 0.56, "−0.3 to 0 eV": 0.74, "0 to 0.3 eV": 0.81, "0 to 1.5 eV": 1.21}, "shares_at_the_fermi_level_percent": {"La 5d": 70, "La 4f": 6, "Rh 4d": 4, "Pt 5d": 2, "the rest": 19}, "states_at_the_fermi_level_per_eV_per_atom_of_its_element": {"La 5d": 0.88, "La 4f": 0.075, "Rh 4d": 0.13, "Pt 5d": 0.083}}, "structure": {"cell": {"a": 15.183, "b": 8.145, "c": 7.052, "beta": 108.23}, "sites": [["La", "4i", 0.1128, 0, 0.4188], ["La", "4i", 0.3895, 0, 0.5986], ["La", "8j", 0.1197, 0.2387, 0.9075], ["Rh", "2a", 0, 0, 0], ["Rh", "4h", 0, 0.2583, 0.5], ["Pt", "4i", 0.2569, 0, 0.8351]], "relaxed_in": "r²SCAN", "starting_structure": "a calculated one from the Alexandria database"}, "ground_state": {"method": "r²SCAN", "program": "our DFT code", "energy_above_hull_meV_per_atom": 60, "magnetic_order": "none"}, "notes_on_the_results": {"notes": ["Within 1.5 eV of the Fermi level the density of states, per eV and atom and averaged over about 0.1 eV, is highest (1.62) at +1.40 eV. Within 1.5 eV of the Fermi level it is lowest (0.20) at −1.45 eV."]}, "run_times": {"this_property": ["Our DFT code, r²SCAN single point with density of states (13 atoms, 150 k-points, 10×10×10 k-mesh for the density of states): 2.0 min on 16 vCPUs (Intel Xeon)."]}}